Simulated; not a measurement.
{"step": "CoCp2* → Co(cyclo[CCHCHCHCH])(Cp)* + H*", "abbreviations": {"Cp": "cyclopentadienyl, C5H5"}, "face": "Co(0001)", "about": "Part of a network of reactions for the thermal atomic layer deposition of Co on itself. The slab was cut from the crystal at rev-vdW-DF2's lattice (a = 2.478, c = 4.003 Å), and is 6.0 Å thick, with its lowest 50% of atoms held. It's a magnet in rev-vdW-DF2, with up to 1.7 μB on an atom, and the learned potentials that proposed its structures take no spin. In rev-vdW-DF2's tests of this slab with Cl, CO and an adatom, a finer k-mesh than the energies' moved an energy of adsorption by up to 0.02 eV (1.2%), a wider cell (where the site was the same) by 0.01 eV (0.7%), and more held layers by 0.02 eV (0.9%), where the percentages are of those energies' mean size. r²SCAN+rVV10 makes the clean slab a stronger magnet than rev-vdW-DF2 does (1.80 μB an atom against 1.67), and can stand apart on it: counted from CH₄ and H₂, it puts a C atom 0.67 eV higher, against at most 0.13 on the pure metals without spin.", "method": "Plane-wave PAW DFT in our DFT code. rev-vdW-DF2 made the structures and vibrations, from starts that learned potentials proposed, and r²SCAN+rVV10, optB88-vdW and RPBE are single points on those structures. optB88-vdW is close kin to rev-vdW-DF2, so their agreement shows little, and RPBE has no dispersion, so it binds large fragments too weakly. A star marks what is adsorbed. Each fragment is alone in its cell on a clean face, where a film that grows is crowded and rough. Energies are electronic, with no zero-point energy unless they say so. The slab is Co100, with its lowest 50 atoms held, in a cell of 1.33 nm² by 25 Å, with a dipole correction. Its k-mesh is 2×2 shifted for structures and 2×2 shifted for energies, which are extrapolated from a Gaussian smearing of 0.2 eV. Each energy had a search for lower electronic states. rev-vdW-DF2's also tested for a magnet, and the other methods have spin only where it found one. Wavenumbers are with the slab held still, so by the reduced mass the stretch of a bond to one of its atoms is too low, by up to about half where that atom is much the lighter. Reactants and products are each at their lowest found, and apart, from runs that aren't among those timed here. For a metal complex that any cycle doses, a whole silane, H2, O2, O3 and N2O, that is only among the forms in which it lands from the gas. Free molecules and solids were relaxed in rev-vdW-DF2 too, in cells and meshes of their own, and each method has one cutoff for them and the slab. Atoms count as bonded within 1.22 times the sum of their covalent radii plus 0.1 Å, and hollows of different stacking aren't told apart.", "search": "The learned potential PET-MAD began 18 scans and 40 guesses with the bonds half made, and refined the lowest, which it also tried at 24 other places. Another learned potential climbed from 32 copies of the lowest tops. DFT tried 3 of the lowest paths, and a lower one may exist. Moves between sites and conformers are taken to be faster than the step. One calculator jumped between all these structures, which is the likely cause of any warning on its trajectory's energy.", "known_errors": ["Against 15 barriers of small molecules on Ru, Rh, Ir and NiAl, derived from measurements (three are those of functionals that match molecular beams, one of them RPBE), the mean absolute error was 0.41 eV (46% of the mean size) in rev-vdW-DF2, 0.50 (55%) in r²SCAN+rVV10, 0.35 (39%) in optB88-vdW and 0.16 (18%) in RPBE. On average rev-vdW-DF2 put the 7 from the gas 0.56 eV (77%) too low, the 5 splittings on the surface 0.29 eV (31%) too low and the 3 recombinations 0.28 eV (22%) too high. In rev-vdW-DF2, 29 differences between them of over 0.2 eV (0.87 on average) were 58% off, and 86% had the right sign. So rev-vdW-DF2 missed our pass mark (0.2 eV and 25%, with differences under 50% off and 85% right in sign). RPBE met it. Trends between faces are barely tested. No measured case had a halogen, a precursor or a large ligand, or was on Mo or a silicide.", "In all 26 whole reactions that were checked against tabulated enthalpies (of metal halides, carbonyls and RuO₄), all four methods put the way from the gaseous precursor to the film too far uphill, by a mean 1.6 to 1.9 eV a molecule (47% to 57% of the mean size). Their spread doesn't show this error, and how it's shared among the steps is unknown.", "A random 162 steps were searched again on PET-MAD alone, about three times as hard and from another seed. In rev-vdW-DF2 its top was over 0.1 eV lower (about 14% of a typical barrier) in 24, and that much higher in 11. Only 10 of the lower ones were converged saddles that lead to the products, and those were at most 0.5 eV lower.", "As a test of the program alone, VASP made r²SCAN+rVV10 single points on the same structures for 1099 steps of smaller fragments without spin. Its barriers differed from our DFT code's by a mean 0.004 eV (0.6% of their mean size), and by at most 0.03."], "outcome": "The top is a saddle that was converged on DFT's forces, with a negative curvature along its mode. DFT relaxations from its two sides gave the structures before and after it. Those could stop at 0.05 eV/Å, so either may be a shelf and no true minimum.", "top_above_the_reactants_eV": {"rev-vdW-DF2": 0.27, "r²SCAN+rVV10": 0.34, "optB88-vdW": 0.4, "RPBE": 0.69, "range": "0.42 eV, 99% of their mean size (0.13 eV without RPBE)"}, "top_above_the_free_molecule_eV": {"rev-vdW-DF2": -1.12, "r²SCAN+rVV10": -0.97, "optB88-vdW": -1.02, "RPBE": 0.58, "range": "1.70 eV, 184% of their mean size (0.15 eV without RPBE)", "signs": "differ, but only by RPBE's"}, "reaction_energy_eV": {"rev-vdW-DF2": -1.62, "r²SCAN+rVV10": -1.8, "optB88-vdW": -1.44, "RPBE": -0.49, "range": "1.31 eV, 98% of their mean size (0.36 eV without RPBE)", "signs": "agree"}, "rates": {"about": "By transition-state theory, at kT/h over the highest in free energy of the top and the two sides, with no tunnelling, diffusion or count of equivalent paths. Where two fragments meet, a constant is per site, and is to be multiplied by both coverages. The adsorbate's atoms vibrate harmonically on a rigid slab, with imaginary modes and those under 50 cm⁻¹ raised to that, which understates the entropy of what is loosely bound.", "°C": [200, 300, 400], "forward": {"rev-vdW-DF2_zero_point_change_to_the_top_eV": -0.18, "rev-vdW-DF2_prefactor_over_the_top_at_300_°C_per_s": "1.2e+12", "log10_rate_constant_per_s": {"rev-vdW-DF2": [11.1, 11.3, 11.5], "r²SCAN+rVV10": [10.3, 10.6, 10.9], "optB88-vdW": [9.7, 10.2, 10.5], "RPBE": [6.6, 7.6, 8.3], "range": [4.5, 3.7, 3.2], "range_without_RPBE": [1.4, 1.1, 1.0]}}, "backward": {"rev-vdW-DF2_zero_point_change_to_the_top_eV": 0.02, "rev-vdW-DF2_prefactor_over_the_top_at_300_°C_per_s": "1.8e+13", "log10_rate_constant_per_s": {"rev-vdW-DF2": [-7.1, -3.5, -1.0], "r²SCAN+rVV10": [-9.8, -5.7, -2.9], "optB88-vdW": [-6.6, -3.1, -0.6], "RPBE": [0.5, 2.7, 4.3], "range": [10.3, 8.4, 7.2], "range_without_RPBE": [3.2, 2.6, 2.3]}}, "from_the_gas": {"about": "Of an ideal gas that is trapped at every collision, and then either leaves or takes this step, on 15 sites a nm².", "collisions_per_site_and_s_at_10_Pa": [5900.0, 5300.0, 4900.0], "log10_chance_per_collision": {"rev-vdW-DF2": [0.0, 0.0, 0.0], "r²SCAN+rVV10": [0.0, 0.0, 0.0], "optB88-vdW": [0.0, 0.0, 0.0], "RPBE": [-10.8, -9.7, -8.9], "range": [10.8, 9.7, 8.9], "range_without_RPBE": [0.0, 0.0, 0.0]}}}, "in_rev-vdW-DF2": {"apart": {"CoCp2*": "no bond to the slab", "Co(cyclo[CCHCHCHCH])(Cp)*": "Co to 3 Co; C to 1 Co (×5)", "H*": "H to 3 Co"}, "along_the_path": {"before": {"eV_against_the_top_on_the_structures_mesh": -0.25, "parting_C12–H13_Å": 1.13, "bonded": "C to 3 Co; C to 1 Co (×2)"}, "top": {"eV_against_the_top_on_the_structures_mesh": 0.0, "parting_C12–H13_Å": 1.52, "bonded": "C to 3 Co; H to 1 Co"}, "after": {"eV_against_the_top_on_the_structures_mesh": -0.77, "parting_C12–H13_Å": 2.8, "bonded": "C to 3 Co; H to 3 Co; C to 1 Co (×2)"}}, "at_the_top": {"bonds_to_the_slab_Å": {"C12–Co(s)": [1.91, 2.26, 2.27], "H13–Co(s)": [1.52]}, "own_bonds_Å": {"Co1–C2": 2.06, "Co1–C4": 2.06, "C2–C4": 1.43, "Co1–C6": 2.05, "C4–C6": 1.43, "Co1–C8": 2.06, "C6–C8": 1.43, "Co1–C10": 2.05, "C2–C10": 1.43, "C8–C10": 1.43, "Co1–C12": 2.24, "Co1–C14": 2.05, "C12–C14": 1.49, "Co1–C16": 2.01, "C14–C16": 1.43, "Co1–C18": 2.02, "C16–C18": 1.43, "Co1–C20": 2.05, "C12–C20": 1.49, "C18–C20": 1.44}, "bader_charge_e": -0.01, "bader_charges_e": {"Co1": 0.7, "C2": -0.1, "C4": -0.1, "C6": -0.1, "C8": -0.1, "C10": -0.1, "C12": -0.29, "C14": -0.18, "C16": -0.09, "C18": -0.09, "C20": -0.18}, "work_function_eV": {"clean": 5.22, "with_it": 3.56}, "d_band_centre_of_the_bonded_atoms_when_clean_eV": -1.39, "moment_of_the_cell_μB": {"clean": 165.6, "with_it": 163.97}, "largest_move_of_a_slab_atom_Å": 0.09, "wavenumbers_cm-1": "809i 34 40 49 54 71 146 149 205 206 302 341 365 380 381 420 459 470 547 564 567 761 766 790 797 806 814 815 825 832 842 875 886 904 937 994 998 1003 1040 1042 1046 1060 1066 1109 1230 1245 1295 1335 1336 1353 1374 1403 1408 1879 3082 3082 3116 3125 3128 3136 3140 3144 3154", "structure_Å": "Co1 0.00 0.00 3.84; C2 -1.99 -0.36 4.24; H3 -2.80 -0.12 3.55; C4 -1.25 -1.59 4.25; H5 -1.41 -2.43 3.58; C6 -0.23 -1.47 5.25; H7 0.51 -2.23 5.49; C8 -0.35 -0.18 5.86; H9 0.30 0.22 6.64; C10 -1.43 0.51 5.23; H11 -1.75 1.52 5.43; C12 0.26 0.15 1.62; H13 -1.05 -0.63 1.56; C14 1.32 -0.57 2.38; H15 1.54 -1.63 2.28; C16 1.93 0.31 3.33; H17 2.79 0.06 3.95; C18 1.20 1.54 3.34; H19 1.41 2.41 3.95; C20 0.14 1.43 2.38; H21 -0.68 2.14 2.29; Co(s) -0.73 -0.43 0.09; Co(s) 0.54 1.75 0.05; Co(s) 1.79 -0.41 0.04"}}, "notes": ["CoCp2* is taken as it lands from the gas, with no full bond from its Co to the slab. A form with one may be much lower, and may be the one in which it lands on another face.", "Whatever has over nine atoms other than H is in a wider cell than the rest. Each energy is taken against its own cell's clean slab."], "doubts": ["Some of these results are doubtful; see the notes after them."], "notes_on_the_results": {"doubts": ["Co(cyclo[CCHCHCHCH])(Cp)* changes the cell's moment by -1.1 μB in rev-vdW-DF2, but by +2.0 in r²SCAN+rVV10, so their magnetic states may differ.", "Co(cyclo[CCHCHCHCH])(Cp)* has a ring that lies on the slab, and holds its Co by only one carbon, so it's well on the way to splitting.", "On PET-MAD the molecule broke as it landed in 16 of 112 tries, so it probably also has a faster way to split than this one."]}, "run_times": ["a search for a fragment's poses with the learned potential PET-MAD (121 atoms): 1,423 s on 16 vCPUs (Intel Xeon).", "a search for a step's saddles with the learned potential PET-MAD (121 atoms): 1,696 s on 16 vCPUs (AMD EPYC).", "rev-vdW-DF2 search for a saddle and its ends in our DFT code, with the learned potential PET-MAD choosing the steps, 2 runs (121 atoms): 2,611 to 2,988 s each on 16 vCPUs (AMD EPYC, Intel Xeon).", "rev-vdW-DF2 relaxation of a slab in our DFT code (100 atoms): 225 s on 16 vCPUs (AMD EPYC).", "rev-vdW-DF2 single point on a slab in our DFT code, with a search for lower electronic states, 3 runs (100 to 121 atoms): 552 to 1,043 s each on 16 vCPUs (Intel Xeon).", "r²SCAN+rVV10 single point on a slab in our DFT code, with a search for lower electronic states, 2 runs (100 to 121 atoms): 783 to 836 s each on 16 vCPUs (AMD EPYC, Intel Xeon).", "optB88-vdW single point on a slab in our DFT code, with a search for lower electronic states, 2 runs (100 to 121 atoms): 289 to 495 s each on 16 vCPUs (AMD EPYC).", "RPBE single point on a slab in our DFT code, with a search for lower electronic states, 2 runs (100 to 121 atoms): 297 to 358 s each on 16 vCPUs (AMD EPYC).", "searches for saddles and their ends with a learned potential, and not DFT (121 atoms): 16 s on one shared H100.", "rev-vdW-DF2 force constants of an adsorbate by finite differences in our DFT code, 4 runs (121 atoms): 1,575 to 3,161 s each on 16 vCPUs (AMD EPYC, Intel Xeon)."]}